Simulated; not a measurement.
{"step": "TiNBr3* → TiBr3* + N*", "face": "TiN(100)", "about": "Part of a network of reactions for the thermal atomic layer deposition of TiN on itself. The slab was cut from the crystal at rev-vdW-DF2's lattice (a = 4.230 Å), and is 6.4 Å thick, with its lowest 50% of atoms held and N and Ti outermost. In rev-vdW-DF2 it had the lowest surface energy of 6 endings with the film's own formula, of 6 low-index faces that aren't polar, each in its smallest cell. In rev-vdW-DF2's tests of this slab with Cl, CO and an adatom, a finer k-mesh than the energies' moved an energy of adsorption by up to 0.03 eV (1.4%), a wider cell (where the site was the same) by 0.010 eV (0.5%), and more held layers by 0.12 eV (6.2%), where the percentages are of those energies' mean size. Its low work function can bring the program's warning of density in the vacuum, but 7.5 Å more vacuum moved the energies of NH₃, NH₂ and Br by under 0.001 eV (0.1% of their binding). Vibrations are taken on a rigid slab, so by the reduced mass the stretch of a bond to one of its N, other than H's, can be a quarter or more too low.", "method": "Plane-wave PAW DFT in our DFT code. rev-vdW-DF2 made the structures and vibrations, from starts that learned potentials proposed, and r²SCAN+rVV10, optB88-vdW and RPBE are single points on those structures. optB88-vdW is close kin to rev-vdW-DF2, so their agreement shows little, and RPBE has no dispersion, so it binds large fragments too weakly. A star marks what is adsorbed. Each fragment is alone in its cell on a clean face, where a film that grows is crowded and rough. Energies are electronic, with no zero-point energy unless they say so. The slab is Ti48N48, with its lowest 48 atoms held, in a cell of 1.07 nm² by 22.5 Å, with a dipole correction. Its k-mesh is 2×2 shifted for structures and 3×3 for energies, which are extrapolated from a Gaussian smearing of 0.2 eV. Each energy had a search for lower electronic states. rev-vdW-DF2's also tested for a magnet, and the other methods have spin only where it found one. Wavenumbers are with the slab held still, so by the reduced mass the stretch of a bond to one of its atoms is too low, by up to about half where that atom is much the lighter. Reactants and products are each at their lowest found, and apart, from runs that aren't among those timed here. Atoms count as bonded within 1.22 times the sum of their covalent radii plus 0.1 Å, and hollows of different stacking aren't told apart.", "search": "The learned potential PET-MAD began 18 scans and 40 guesses with the bonds half made, and refined the lowest, which it also tried at 24 other places. Another learned potential climbed from 32 copies of the lowest tops. DFT tried 1 of the lowest paths, and a lower one may exist. Moves between sites and conformers are taken to be faster than the step. One calculator jumped between all these structures, which is the likely cause of any warning on its trajectory's energy.", "known_errors": ["Against 15 barriers of small molecules on Ru, Rh, Ir and NiAl, derived from measurements (three are those of functionals that match molecular beams, one of them RPBE), the mean absolute error was 0.41 eV (46% of the mean size) in rev-vdW-DF2, 0.50 (55%) in r²SCAN+rVV10, 0.35 (39%) in optB88-vdW and 0.16 (18%) in RPBE. On average rev-vdW-DF2 put the 7 from the gas 0.56 eV (77%) too low, the 5 splittings on the surface 0.29 eV (31%) too low and the 3 recombinations 0.28 eV (22%) too high. In rev-vdW-DF2, 29 differences between them of over 0.2 eV (0.87 on average) were 58% off, and 86% had the right sign. So rev-vdW-DF2 missed our pass mark (0.2 eV and 25%, with differences under 50% off and 85% right in sign). RPBE met it. Trends between faces are barely tested. No measured case had a halogen, a precursor or a large ligand, or was on Mo or a silicide.", "In all 26 whole reactions that were checked against tabulated enthalpies (of metal halides, carbonyls and RuO₄), all four methods put the way from the gaseous precursor to the film too far uphill, by a mean 1.6 to 1.9 eV a molecule (47% to 57% of the mean size). Their spread doesn't show this error, and how it's shared among the steps is unknown.", "A random 162 steps were searched again on PET-MAD alone, about three times as hard and from another seed. In rev-vdW-DF2 its top was over 0.1 eV lower (about 14% of a typical barrier) in 24, and that much higher in 11. Only 10 of the lower ones were converged saddles that lead to the products, and those were at most 0.5 eV lower.", "As a test of the program alone, VASP made r²SCAN+rVV10 single points on the same structures for 1099 steps of smaller fragments without spin. Its barriers differed from our DFT code's by a mean 0.004 eV (0.6% of their mean size), and by at most 0.03."], "outcome": "The top is a saddle that was converged on DFT's forces, with a negative curvature along its mode. DFT relaxations from its two sides gave the structures before and after it. Those could stop at 0.05 eV/Å, so either may be a shelf and no true minimum.", "top_above_the_reactants_eV": {"rev-vdW-DF2": 2.47, "r²SCAN+rVV10": 2.72, "optB88-vdW": 2.6, "RPBE": 2.58, "range": "0.25 eV, 10% of their mean size (0.25 eV without RPBE)"}, "reaction_energy_eV": {"rev-vdW-DF2": 2.46, "r²SCAN+rVV10": 2.64, "optB88-vdW": 2.58, "RPBE": 2.46, "range": "0.18 eV, 7% of their mean size (0.18 eV without RPBE)", "signs": "agree"}, "rates": {"about": "By transition-state theory, at kT/h over the highest in free energy of the top and the two sides, with no tunnelling, diffusion or count of equivalent paths. Where two fragments meet, a constant is per site, and is to be multiplied by both coverages. The adsorbate's atoms vibrate harmonically on a rigid slab, with imaginary modes and those under 50 cm⁻¹ raised to that, which understates the entropy of what is loosely bound.", "°C": [200, 300, 400], "forward": {"rev-vdW-DF2_zero_point_change_to_the_top_eV": -0.02, "rev-vdW-DF2_prefactor_over_the_top_at_300_°C_per_s": "5.6e+12", "log10_rate_constant_per_s": {"rev-vdW-DF2": [-13.3, -8.8, -5.5], "r²SCAN+rVV10": [-16.0, -10.9, -7.4], "optB88-vdW": [-14.7, -9.9, -6.5], "RPBE": [-14.5, -9.7, -6.4], "range": [2.7, 2.1, 1.9], "range_without_RPBE": [2.7, 2.1, 1.9]}}, "backward": {"rev-vdW-DF2_zero_point_change_to_the_top_eV": 0.0, "rev-vdW-DF2_prefactor_over_the_top_at_300_°C_per_s": "1.0e+12", "log10_rate_constant_per_s": {"rev-vdW-DF2": [11.9, 11.9, 12.0], "r²SCAN+rVV10": [11.2, 11.4, 11.5], "optB88-vdW": [11.8, 11.9, 11.9], "RPBE": [10.8, 11.0, 11.2], "range": [1.1, 0.9, 0.8], "range_without_RPBE": [0.7, 0.5, 0.5]}}}, "in_rev-vdW-DF2": {"apart": {"TiNBr3*": "Ti to 1 N and 4 Ti; Br to 1 Ti (×3); N to 1 Ti", "TiBr3*": "Ti to 1 N and 4 Ti; Br to 1 Ti (×3)", "N*": "N to 1 N and 2 Ti"}, "along_the_path": {"before": {"eV_against_the_top_on_the_structures_mesh": -0.49, "parting_Ti1–N5_Å": 1.9, "bonded": "Ti to 1 N and 4 Ti; Br to 1 Ti (×3); N to 1 N and 2 Ti"}, "top": {"eV_against_the_top_on_the_structures_mesh": 0.0, "parting_Ti1–N5_Å": 2.89, "bonded": "Ti to 1 N and 4 Ti; Br to 1 Ti (×3); N to 1 N and 2 Ti"}, "after": {"eV_against_the_top_on_the_structures_mesh": 0.0, "parting_Ti1–N5_Å": 3.26, "bonded": "Ti to 1 N and 4 Ti; Br to 1 Ti (×3); N to 1 N and 2 Ti"}}, "at_the_top": {"bonds_to_the_slab_Å": {"Ti1–N(s)": [1.94], "Ti1–Ti(s)": [2.89, 3.02, 3.05, 3.19], "Br2–Ti(s)": [2.82], "Br3–Ti(s)": [2.66], "Br4–Ti(s)": [2.76], "N5–N(s)": [1.4], "N5–Ti(s)": [2.0, 2.11]}, "own_bonds_Å": {"Ti1–Br2": 2.5, "Ti1–Br3": 2.53, "Ti1–Br4": 2.48}, "bader_charge_e": -1.07, "bader_charges_e": {"Ti1": 1.55, "Br2": -0.63, "Br3": -0.6, "Br4": -0.6, "N5": -0.8}, "work_function_eV": {"clean": 3.17, "with_it": 4.29}, "d_band_centre_of_the_bonded_atoms_when_clean_eV": 0.79, "moment_of_the_cell_μB": 0.38, "largest_move_of_a_slab_atom_Å": 0.21, "wavenumbers_cm-1": "22 46 57 64 98 99 101 119 158 202 294 309 340 446 668", "structure_Å": "Ti1 0.00 0.00 2.01; Br2 0.94 -2.21 2.72; Br3 -2.33 -0.76 2.64; Br4 -0.57 2.33 2.66; N5 2.19 1.68 1.14; Ti(s) 0.39 -2.41 -0.04; Ti(s) -0.61 1.92 -0.07; Ti(s) 2.16 0.10 -0.10; Ti(s) -2.17 -0.72 -0.02; N(s) -0.02 -0.21 0.08; Ti(s) 3.69 2.59 -0.03; N(s) 1.53 2.26 0.05"}}, "doubts": ["Some of these results are doubtful; see the notes after them."], "notes_on_the_results": {"doubts": ["On a rigid slab the saddle has no imaginary mode, so its lowest one is left out of the rates."]}, "run_times": ["a search for a fragment's poses with the learned potential PET-MAD (101 atoms): 622 s on 16 vCPUs (Intel Xeon).", "a search for a step's saddles with the learned potential PET-MAD (101 atoms): 878 s on 16 vCPUs (Intel Xeon).", "rev-vdW-DF2 search for a saddle and its ends in our DFT code, with the learned potential PET-MAD choosing the steps (101 atoms): 786 s on 16 vCPUs (AMD EPYC).", "rev-vdW-DF2 relaxation of a slab in our DFT code (96 atoms): 72 s on 16 vCPUs (Intel Xeon).", "rev-vdW-DF2 single point on a slab in our DFT code, with a search for lower electronic states, 2 runs (96 atoms): 50 to 317 s each on 16 vCPUs (AMD EPYC, Intel Xeon).", "r²SCAN+rVV10 single point on a slab in our DFT code, with a search for lower electronic states (96 atoms): 131 s on 16 vCPUs (AMD EPYC).", "optB88-vdW single point on a slab in our DFT code, with a search for lower electronic states (96 atoms): 105 s on 16 vCPUs (Intel Xeon).", "RPBE single point on a slab in our DFT code, with a search for lower electronic states (96 atoms): 47 s on 16 vCPUs (Intel Xeon).", "searches for saddles and their ends with a learned potential, and not DFT (101 atoms): 16 s on one shared H100.", "rev-vdW-DF2 single point on a slab in our DFT code, with a search for lower electronic states (101 atoms): 322 s on 32 vCPUs (AMD EPYC).", "r²SCAN+rVV10 single point on a slab in our DFT code, with a search for lower electronic states (101 atoms): 236 s on 32 vCPUs (AMD EPYC).", "optB88-vdW single point on a slab in our DFT code, with a search for lower electronic states (101 atoms): 500 s on 32 vCPUs (AMD EPYC).", "RPBE single point on a slab in our DFT code, with a search for lower electronic states (101 atoms): 128 s on 32 vCPUs (AMD EPYC).", "rev-vdW-DF2 force constants of an adsorbate by finite differences in our DFT code (101 atoms): 1,379 s on 16 vCPUs (Intel Xeon)."]}